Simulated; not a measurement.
{"formula": "C16H10N4", "space_group": "P2_1/c", "property": "Bader charges", "method": {"name": "r²SCAN+rVV10, with Bader's analysis of the density", "program": "our DFT code", "known_error": "In our tests on over 100 crystals, our DFT code's and VASP's mean charges of an element differed by 0.01 e in the median, and by about 0.3 e at most, in perchlorates, where our DFT code's match a calculation with all the electrons."}, "notes": ["Sites are numbered by element in the order of the structure's list, and are given only where an element's atoms differ by 0.05 e or more.", "A Bader charge is not an oxidation state: in a salt it's usually smaller, and in an alloy it also counts how the atoms share the space.", "Our own script averages the atoms' charges, and gives any maximum of the density on a bond between two like atoms of a non-metal or metalloid to those atoms.", "The remaining notes are on the crystal's structure and ground state.", "In a crystal of molecules, the gap in r²SCAN+rVV10 was typically 35 to 45% narrower than by G₀W₀ in our tests."], "values": {"mean_charges_e": {"C": 0.26, "H": 0.08, "N": -1.26}, "charges_of_unlike_sites_e": {"C1": 0.61, "C2": 0.49, "C3": 0.64, "C4": -0.03, "C5": 0.52, "C6": -0.04, "C7": -0.03, "C8": -0.04}, "mean_basin_volumes_Å3": {"C": 9.7, "H": 6.0, "N": 15.7}}, "structure": {"cell": {"a": 5.671, "b": 5.318, "c": 19.286, "beta": 106.53}, "sites": [["C", "4e", 0.0191, 0.094, 0.0291], ["C", "4e", 0.0816, 0.0803, 0.6396], ["C", "4e", 0.1368, 0.5959, 0.4247], ["C", "4e", 0.1253, 0.5928, 0.1971], ["C", "4e", 0.2327, 0.0746, 0.5916], ["C", "4e", 0.3098, 0.7323, 0.7059], ["C", "4e", 0.4188, 0.6094, 0.1015], ["C", "4e", 0.4552, 0.7217, 0.6575], ["H", "4e", 0.0126, 0.5845, 0.2339], ["H", "4e", 0.2884, 0.0359, 0.9349], ["H", "4e", 0.3453, 0.6018, 0.7509], ["H", "4e", 0.4033, 0.0786, 0.8346], ["H", "4e", 0.4708, 0.1111, 0.4361], ["N", "4e", 0.1057, 0.7513, 0.3703], ["N", "4e", 0.1994, 0.2419, 0.5368]], "relaxed_in": "r²SCAN+rVV10", "starting_structure": "a measured one from the Crystallography Open Database"}, "ground_state": {"method": "r²SCAN+rVV10", "program": "our DFT code", "energy_above_hull_meV_per_atom": 224, "magnetic_order": "none"}, "run_times": {"this_property": ["Our DFT code, r²SCAN+rVV10 single point with Bader charges (60 atoms, 64 k-points): 39 s on 16 vCPUs (Intel Xeon)."]}}